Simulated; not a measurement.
{"formula": "C6HF3N4", "space_group": "P2_12_12_1", "property": "band gap", "method": {"name": "HSE06, without phonons or spin–orbit coupling, but for the values that name the coupling", "program": "dft", "known_error": "In our tests on crystals of molecules or rare-gas atoms, HSE06's gap was 2 to 4.6 eV narrower than our G₀W₀'s and 3.8 narrower than one measured band gap, though 0.3 above one edge of absorption."}, "notes": ["HSE06's band edges were sought on its k-mesh, at points where the ground state's bands lie at or near their edges, and where its own levels pointed to a narrower gap. So a place that symmetry doesn't fix is usually taken from those bands, and is only rough.", "Coordinates of k are in the reciprocal axes of the conventional cell."], "values": {"band_gap_eV": 4.43, "gap_type": "indirect, but nearly direct", "valence_top_at": "Γ", "conduction_bottom_at": "near k = (0, 0.42, 0)", "least_direct_gap_eV": 4.45, "least_direct_gap_at": "near k = (0, 0.42, 0)", "band_gap_with_spin_orbit_eV": 4.43}, "structure": {"cell": {"a": 6.168, "b": 7.752, "c": 14.514}, "sites": [["C", "4a", 0.0648, 0.0677, 0.29], ["C", "4a", 0.0855, 0.4808, 0.0832], ["C", "4a", 0.0903, 0.3254, 0.5936], ["C", "4a", 0.1209, 0.3853, 0.0027], ["C", "4a", 0.2088, 0.6099, 0.1247], ["C", "4a", 0.2315, 0.0878, 0.2157], ["H", "4a", 0.2069, 0.8654, 0.3711], ["N", "4a", 0.0775, 0.7771, 0.9307], ["N", "4a", 0.0875, 0.956, 0.3601], ["N", "4a", 0.1114, 0.6631, 0.2039], ["N", "4a", 0.1528, 0.3053, 0.9369], ["F", "4a", 0.0992, 0.0155, 0.7312], ["F", "4a", 0.1504, 0.0515, 0.1321], ["F", "4a", 0.1966, 0.7489, 0.7131]], "relaxed_in": "r²SCAN+rVV10", "starting_structure": "a measured one from the Crystallography Open Database"}, "ground_state": {"method": "r²SCAN+rVV10", "program": "dft", "energy_above_hull_meV_per_atom": 300, "band_gap_eV": 3.59, "magnetic_order": "none"}, "notes_on_the_results": {"notes": ["Spin–orbit coupling doesn't change the gap in r²SCAN on this structure, and so is taken not to change HSE06's.", "The remaining notes are on the crystal's structure and ground state.", "Its volume ends 5% smaller than in the measured structure from which it began. The calculation leaves out thermal and zero-point expansion."]}, "run_times": {"this_property": ["HSE06 single point with band energies (56 atoms, 8 k-points, bands at 5 k-points): 87 s on 16 vCPUs (Intel Xeon).", "r²SCAN single point (56 atoms, 18 k-points): 67 s on 4 vCPUs (Intel Xeon).", "r²SCAN single point (56 atoms, 60 k-points): 25 s on 16 vCPUs (Intel Xeon).", "r²SCAN single point with band energies, 3 runs (56 atoms, 18 k-points): from 19 s (bands at 8 k-points) to 42 s (bands at 7 k-points) on 16 vCPUs (Intel Xeon), summing to 1.7 min.", "r²SCAN+SOC single point with band energies (56 atoms, 18 k-points, with a search for the band edges over many further k-points): 4.7 min on 16 vCPUs (Intel Xeon).", "Together these used 2.3 vCPU-hours.", "Of these, the runs added for a study of the band edges with spin–orbit coupling (methods run: r²SCAN, r²SCAN+SOC) used 1.9 vCPU-hours.", "A calculation may also rest on runs that weren't added for it."]}}